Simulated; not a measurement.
{"material": "amorphous Zr₀.₉Al₀.₁O₁.₉₅ on 4H-SiC", "family": "amorphous insulators on GaN and silicon carbide", "design": {"channel": "4H-SiC", "host": "Zr", "guest": "Al", "share": 0.1, "nitrogen": 0}, "what": "one periodic stack of amorphous Zr₀.₉Al₀.₁O₁.₉₅ and 4H-SiC(0001), with two interfaces", "formula": "Al4Zr31C120H24O80Si120", "method": "Quenched from the melt with the learned potential PET-MAD, and partly relaxed in r²SCAN with the channel's inner planes held. The barriers use this stack's line-up, HSE06 edges for the channel, and dielectric-dependent PBE0 edges for the vibrating glass. The channel is two mirrored halves, whose backs are capped with hydrogen and face each other across a gap.", "check_against_measurements": {"summary": "Barriers for holes were compared with 18 photoemission values from three groups, mostly of simple oxides on GaN. A change of insulator within one group's values was 0.63 eV off, against 1.03 eV for predicting no change, but among the metal oxides alone it was hardly better than predicting no change. Barriers for electrons failed the same check (1.6 eV off, no better than no change), and oxynitrides, the interface's own dipole and the other properties are unchecked.", "properties": {"barrier for holes": {"bar": "missed, with an error in a change of 0.63 eV, where 0.5 was allowed and predicting no change gives 1.03", "least_change_taken_as_resolved": "0.65 eV"}}, "failed": {"barrier for electrons": "an error in a change of 1.63 eV, against a bar of 0.50 and 1.60 for predicting no change"}}, "known_limit": "Against 12 measured cases on GaN and SiC, ten of this method's conduction edges were within about 0.8 eV, as often high as low. MgO's was about 3 eV too low, and that of an oxide of Al and Ti 1.5 eV too high. So a change in the barrier for electrons between insulators was no better than predicting none.", "caveats": ["By our own rule, a cell is partly crystallised if its cations' strongest Bragg peak is over half a perfect crystal's. Glassy ones have 0.15 to 0.4 of it, and some lie between.", "The hybrid's gaps of these glasses can miss those of real films by about 2 eV either way. Silica's is 9.9 eV against a measured 8.9 (Afanas'ev and Stesmans, 2000), and MgO's barriers on GaN are 2.3 eV for holes and 0.1 for electrons, against a measured 1.2 and 2.8 (Supardan and colleagues, 2019)."], "quench_ps": 13.8, "partly_crystallised": false, "strongest_bragg_peak_of_the_cations": 0.263, "barriers_ev": {"electrons": 0.357, "holes": 2.15}, "r2scan_gap_at_one_k_point_ev": 2.585, "largest_force_left_ev_angstrom": 0.098, "structure_from_learned_potential": {"lattice_angstrom": [[9.228, 5.328, 0.0], [-9.228, 5.328, 0.0], [0.0, 0.0, 45.05]], "sites_fractional": [["Si", 0.9967, 0.4996, 0.6096], ["Si", 0.172, 0.8349, 0.6067], ["Si", 0.9997, 0.9998, 0.6079], ["Si", 0.166, 0.3372, 0.6089], ["Si", 0.3364, 0.6694, 0.6087], ["Si", 0.3352, 0.1673, 0.6086], ["Si", 0.4971, 0.4989, 0.6083], ["Si", 0.6658, 0.8345, 0.6075], ["Si", 0.5031, 0.0011, 0.6079], ["Si", 0.6666, 0.3363, 0.6079], ["Si", 0.8329, 0.6667, 0.6074], ["Si", 0.8354, 0.169, 0.6085], ["C", 0.1669, 0.6646, 0.595], ["C", 0.3362, 0.0024, 0.5938], ["C", 0.1667, 0.1683, 0.5955], ["C", 0.3334, 0.5014, 0.5944], ["C", 0.5006, 0.8333, 0.5935], ["C", 0.4996, 0.3349, 0.5941], ["C", 0.6655, 0.6665, 0.5947], ["C", 0.8334, 0.0004, 0.5943], ["C", 0.669, 0.1701, 0.5946], ["C", 0.8334, 0.5016, 0.594], ["C", 0.0012, 0.8336, 0.5942], ["C", 0.0001, 0.3357, 0.5946], ["Si", 0.1666, 0.6657, 0.5528], ["Si", 0.3341, 0.0007, 0.5523], ["Si", 0.1666, 0.1671, 0.5529], ["Si", 0.3333, 0.5003, 0.5526], ["Si", 0.4999, 0.8331, 0.5522], ["Si", 0.4998, 0.3336, 0.5524], ["Si", 0.6661, 0.6664, 0.5525], ["Si", 0.8332, 0.0001, 0.5524], ["Si", 0.6672, 0.1674, 0.5527], ["Si", 0.8335, 0.5001, 0.5524], ["Si", 0.0001, 0.8334, 0.5523], ["Si", 1.0, 0.334, 0.5527], ["C", 0.1667, 0.5, 0.5386], ["C", 0.3333, 0.8333, 0.5386], ["C", 0.1667, 1.0, 0.5386], ["C", 0.3333, 0.3333, 0.5386], ["C", 0.5, 0.6667, 0.5386], ["C", 0.5, 0.1667, 0.5386], ["C", 0.6667, 0.5, 0.5386], ["C", 0.8333, 0.8333, 0.5386], ["C", 0.6667, 1.0, 0.5386], ["C", 0.8333, 0.3333, 0.5386], ["C", 0.0, 0.6667, 0.5386], ["C", 0.0, 0.1667, 0.5386], ["Si", 0.1667, 0.5, 0.4965], ["Si", 0.3333, 0.8333, 0.4965], ["Si", 0.1667, 1.0, 0.4965], ["Si", 0.3333, 0.3333, 0.4965], ["Si", 0.5, 0.6667, 0.4965], ["Si", 0.5, 0.1667, 0.4965], ["Si", 0.6667, 0.5, 0.4965], ["Si", 0.8333, 0.8333, 0.4965], ["Si", 0.6667, 1.0, 0.4965], ["Si", 0.8333, 0.3333, 0.4965], ["Si", 0.0, 0.6667, 0.4965], ["Si", 0.0, 0.1667, 0.4965], ["C", 0.1667, 0.6667, 0.4825], ["C", 0.3333, 0.0, 0.4825], ["C", 0.1667, 0.1667, 0.4825], ["C", 0.3333, 0.5, 0.4825], ["C", 0.5, 0.8333, 0.4825], ["C", 0.5, 0.3333, 0.4825], ["C", 0.6667, 0.6667, 0.4825], ["C", 0.8333, 0.0, 0.4825], ["C", 0.6667, 0.1667, 0.4825], ["C", 0.8333, 0.5, 0.4825], ["C", 0.0, 0.8333, 0.4825], ["C", 0.0, 0.3333, 0.4825], ["Si", 0.1667, 0.6667, 0.4406], ["Si", 0.3333, 0.0, 0.4406], ["Si", 0.1667, 0.1667, 0.4406], ["Si", 0.3333, 0.5, 0.4406], ["Si", 0.5, 0.8333, 0.4406], ["Si", 0.5, 0.3333, 0.4406], ["Si", 0.6667, 0.6667, 0.4406], ["Si", 0.8333, 0.0, 0.4406], ["Si", 0.6667, 0.1667, 0.4406], ["Si", 0.8333, 0.5, 0.4406], ["Si", 0.0, 0.8333, 0.4406], ["Si", 0.0, 0.3333, 0.4406], ["C", 1.0, 0.5, 0.4268], ["C", 0.1667, 0.8333, 0.4268], ["C", 0.0, 0.0, 0.4268], ["C", 0.1667, 0.3333, 0.4268], ["C", 0.3333, 0.6667, 0.4268], ["C", 0.3333, 0.1667, 0.4268], ["C", 0.5, 0.5, 0.4268], ["C", 0.6667, 0.8333, 0.4268], ["C", 0.5, 1.0, 0.4268], ["C", 0.6667, 0.3333, 0.4268], ["C", 0.8333, 0.6667, 0.4268], ["C", 0.8333, 0.1667, 0.4268], ["Si", 1.0, 0.5, 0.3847], ["Si", 0.1667, 0.8333, 0.3847], ["Si", 0.0, 0.0, 0.3847], ["Si", 0.1667, 0.3333, 0.3847], ["Si", 0.3333, 0.6667, 0.3847], ["Si", 0.3333, 0.1667, 0.3847], ["Si", 0.5, 0.5, 0.3847], ["Si", 0.6667, 0.8333, 0.3847], ["Si", 0.5, 1.0, 0.3847], ["Si", 0.6667, 0.3333, 0.3847], ["Si", 0.8333, 0.6667, 0.3847], ["Si", 0.8333, 0.1667, 0.3847], ["C", 0.1667, 0.6667, 0.3707], ["C", 0.3333, 0.0, 0.3707], ["C", 0.1667, 0.1667, 0.3707], ["C", 0.3333, 0.5, 0.3707], ["C", 0.5, 0.8333, 0.3707], ["C", 0.5, 0.3333, 0.3707], ["C", 0.6667, 0.6667, 0.3707], ["C", 0.8333, 0.0, 0.3707], ["C", 0.6667, 0.1667, 0.3707], ["C", 0.8333, 0.5, 0.3707], ["C", 0.0, 0.8333, 0.3707], ["C", 0.0, 0.3333, 0.3707], ["H", 0.1667, 0.6667, 0.347], ["H", 0.3333, 0.0, 0.347], ["H", 0.1667, 0.1667, 0.347], ["H", 0.3333, 0.5, 0.347], ["H", 0.5, 0.8333, 0.347], ["H", 0.5, 0.3333, 0.347], ["H", 0.6667, 0.6667, 0.347], ["H", 0.8333, 0.0, 0.347], ["H", 0.6667, 0.1667, 0.347], ["H", 0.8333, 0.5, 0.347], ["H", 0.0, 0.8333, 0.347], ["H", 0.0, 0.3333, 0.347], ["Si", 0.0026, 0.5033, 0.001], ["Si", 0.1669, 0.8385, 0.0019], ["Si", 0.9992, 0.0007, 0.9994], ["Si", 0.1697, 0.3358, 0.0002], ["Si", 0.3346, 0.67, 0.9999], ["Si", 0.336, 0.1711, 0.9996], ["Si", 0.4992, 0.502, 0.9987], ["Si", 0.6663, 0.8303, 0.0001], ["Si", 0.4991, 0.0015, 0.0008], ["Si", 0.6682, 0.3351, 0.9999], ["Si", 0.8358, 0.6693, 0.0003], ["Si", 0.8356, 0.1697, 0.9999], ["C", 0.1682, 0.6702, 0.0141], ["C", 0.334, 0.0045, 0.0148], ["C", 0.1672, 0.1678, 0.0132], ["C", 0.3341, 0.5019, 0.014], ["C", 0.5023, 0.835, 0.0139], ["C", 0.5015, 0.3368, 0.0133], ["C", 0.6669, 0.6652, 0.0139], ["C", 0.8319, 0.0003, 0.0134], ["C", 0.6683, 0.1686, 0.0138], ["C", 0.8351, 0.5021, 0.0138], ["C", 0.9994, 0.8354, 0.015], ["C", 0.0028, 0.336, 0.0141], ["Si", 0.1671, 0.6671, 0.056], ["Si", 0.3334, 0.0012, 0.0562], ["Si", 0.1667, 0.1666, 0.0555], ["Si", 0.3336, 0.5003, 0.0557], ["Si", 0.5007, 0.8336, 0.0558], ["Si", 0.5001, 0.3341, 0.0555], ["Si", 0.6665, 0.6661, 0.0558], ["Si", 0.8327, 0.9998, 0.0556], ["Si", 0.667, 0.1669, 0.0557], ["Si", 0.8335, 0.5004, 0.0559], ["Si", 0.9996, 0.8338, 0.0562], ["Si", 0.0007, 0.3338, 0.0559], ["C", 0.1667, 0.5, 0.0697], ["C", 0.3333, 0.8333, 0.0697], ["C", 0.1667, 1.0, 0.0697], ["C", 0.3333, 0.3333, 0.0697], ["C", 0.5, 0.6667, 0.0697], ["C", 0.5, 0.1667, 0.0697], ["C", 0.6667, 0.5, 0.0697], ["C", 0.8333, 0.8333, 0.0697], ["C", 0.6667, 1.0, 0.0697], ["C", 0.8333, 0.3333, 0.0697], ["C", 0.0, 0.6667, 0.0697], ["C", 0.0, 0.1667, 0.0697], ["Si", 0.1667, 0.5, 0.1118], ["Si", 0.3333, 0.8333, 0.1118], ["Si", 0.1667, 1.0, 0.1118], ["Si", 0.3333, 0.3333, 0.1118], ["Si", 0.5, 0.6667, 0.1118], ["Si", 0.5, 0.1667, 0.1118], ["Si", 0.6667, 0.5, 0.1118], ["Si", 0.8333, 0.8333, 0.1118], ["Si", 0.6667, 1.0, 0.1118], ["Si", 0.8333, 0.3333, 0.1118], ["Si", 0.0, 0.6667, 0.1118], ["Si", 0.0, 0.1667, 0.1118], ["C", 0.1667, 0.6667, 0.1258], ["C", 0.3333, 0.0, 0.1258], ["C", 0.1667, 0.1667, 0.1258], ["C", 0.3333, 0.5, 0.1258], ["C", 0.5, 0.8333, 0.1258], ["C", 0.5, 0.3333, 0.1258], ["C", 0.6667, 0.6667, 0.1258], ["C", 0.8333, 0.0, 0.1258], ["C", 0.6667, 0.1667, 0.1258], ["C", 0.8333, 0.5, 0.1258], ["C", 0.0, 0.8333, 0.1258], ["C", 0.0, 0.3333, 0.1258], ["Si", 0.1667, 0.6667, 0.1677], ["Si", 0.3333, 0.0, 0.1677], ["Si", 0.1667, 0.1667, 0.1677], ["Si", 0.3333, 0.5, 0.1677], ["Si", 0.5, 0.8333, 0.1677], ["Si", 0.5, 0.3333, 0.1677], ["Si", 0.6667, 0.6667, 0.1677], ["Si", 0.8333, 0.0, 0.1677], ["Si", 0.6667, 0.1667, 0.1677], ["Si", 0.8333, 0.5, 0.1677], ["Si", 0.0, 0.8333, 0.1677], ["Si", 0.0, 0.3333, 0.1677], ["C", 1.0, 0.5, 0.1815], ["C", 0.1667, 0.8333, 0.1815], ["C", 0.0, 0.0, 0.1815], ["C", 0.1667, 0.3333, 0.1815], ["C", 0.3333, 0.6667, 0.1815], ["C", 0.3333, 0.1667, 0.1815], ["C", 0.5, 0.5, 0.1815], ["C", 0.6667, 0.8333, 0.1815], ["C", 0.5, 1.0, 0.1815], ["C", 0.6667, 0.3333, 0.1815], ["C", 0.8333, 0.6667, 0.1815], ["C", 0.8333, 0.1667, 0.1815], ["Si", 1.0, 0.5, 0.2236], ["Si", 0.1667, 0.8333, 0.2236], ["Si", 0.0, 0.0, 0.2236], ["Si", 0.1667, 0.3333, 0.2236], ["Si", 0.3333, 0.6667, 0.2236], ["Si", 0.3333, 0.1667, 0.2236], ["Si", 0.5, 0.5, 0.2236], ["Si", 0.6667, 0.8333, 0.2236], ["Si", 0.5, 1.0, 0.2236], ["Si", 0.6667, 0.3333, 0.2236], ["Si", 0.8333, 0.6667, 0.2236], ["Si", 0.8333, 0.1667, 0.2236], ["C", 0.1667, 0.6667, 0.2376], ["C", 0.3333, 0.0, 0.2376], ["C", 0.1667, 0.1667, 0.2376], ["C", 0.3333, 0.5, 0.2376], ["C", 0.5, 0.8333, 0.2376], ["C", 0.5, 0.3333, 0.2376], ["C", 0.6667, 0.6667, 0.2376], ["C", 0.8333, 0.0, 0.2376], ["C", 0.6667, 0.1667, 0.2376], ["C", 0.8333, 0.5, 0.2376], ["C", 0.0, 0.8333, 0.2376], ["C", 0.0, 0.3333, 0.2376], ["H", 0.1667, 0.6667, 0.2613], ["H", 0.3333, 0.0, 0.2613], ["H", 0.1667, 0.1667, 0.2613], ["H", 0.3333, 0.5, 0.2613], ["H", 0.5, 0.8333, 0.2613], ["H", 0.5, 0.3333, 0.2613], ["H", 0.6667, 0.6667, 0.2613], ["H", 0.8333, 0.0, 0.2613], ["H", 0.6667, 0.1667, 0.2613], ["H", 0.8333, 0.5, 0.2613], ["H", 0.0, 0.8333, 0.2613], ["H", 0.0, 0.3333, 0.2613], ["O", 0.4867, 0.5089, 0.9621], ["Zr", 0.6925, 0.0271, 0.8964], ["Zr", 0.829, 0.4414, 0.6792], ["O", 0.235, 0.7877, 0.8605], ["Zr", 0.935, 0.8128, 0.7334], ["O", 0.3315, 0.3394, 0.6952], ["O", 0.6715, 0.338, 0.9639], ["O", 0.7182, 0.107, 0.7476], ["O", 0.9008, 0.6308, 0.7544], ["O", 0.5637, 0.9766, 0.8611], ["O", 0.3634, 0.6444, 0.8553], ["O", 0.2332, 0.9991, 0.8101], ["O", 0.9594, 0.5862, 0.8406], ["O", 0.3404, 0.1788, 0.9627], ["O", 0.349, 0.1736, 0.6444], ["Zr", 0.2603, 0.3767, 0.7844], ["O", 0.1754, 0.8366, 0.6427], ["O", 0.988, 0.1349, 0.7087], ["Zr", 0.5086, 0.3752, 0.8616], ["O", 0.6285, 0.8138, 0.8058], ["O", 0.362, 0.2774, 0.762], ["O", 0.0724, 0.4311, 0.8501], ["O", 0.1059, 0.9601, 0.7036], ["Zr", 0.029, 0.6804, 0.9338], ["Zr", 0.5023, 0.6362, 0.8268], ["O", 0.4645, 0.0897, 0.7654], ["O", 0.6649, 0.9817, 0.692], ["Zr", 0.3167, 0.6854, 0.8965], ["Zr", 0.006, 0.3374, 0.9371], ["Zr", 0.9052, 0.4478, 0.875], ["O", 0.9222, 0.3831, 0.7127], ["O", 0.2106, 0.7731, 0.7383], ["Al", 0.5082, 0.8557, 0.6666], ["O", 0.6605, 0.4918, 0.6924], ["O", 0.0131, 0.4138, 0.7689], ["Zr", 0.3413, 0.0059, 0.9364], ["O", 0.164, 0.8448, 0.9656], ["Zr", 0.5454, 0.062, 0.7192], ["O", 0.8125, 0.9388, 0.915], ["Zr", 0.3095, 0.3195, 0.9266], ["O", 0.3461, 0.6762, 0.9642], ["Zr", 0.0932, 0.256, 0.8573], ["O", 0.3074, 0.5706, 0.7995], ["O", 0.2316, 0.0952, 0.9119], ["O", 0.4838, 0.8452, 0.7476], ["Zr", 0.3948, 0.9766, 0.8436], ["O", 0.6507, 0.2422, 0.6943], ["Zr", 0.6546, 0.6587, 0.6747], ["O", 0.7006, 0.4221, 0.7933], ["Zr", 0.019, 0.0105, 0.8974], ["O", 0.825, 0.2609, 0.9087], ["O", 0.6613, 0.8329, 0.6448], ["Zr", 0.2184, 0.1638, 0.7245], ["O", 0.531, 0.1025, 0.9111], ["O", 0.1721, 0.359, 0.6449], ["O", 0.8481, 0.5255, 0.9116], ["O", 0.6143, 0.5841, 0.8544], ["Al", 0.4852, 0.6689, 0.944], ["O", 0.1064, 0.9698, 0.7601], ["O", 0.1704, 0.3344, 0.9631], ["O", 0.4824, 0.001, 0.9653], ["Zr", 0.4868, 0.2842, 0.6772], ["Zr", 0.0273, 0.8295, 0.6687], ["O", 0.2201, 0.5644, 0.7112], ["Zr", 0.8548, 0.0336, 0.6751], ["O", 0.0084, 0.5083, 0.964], ["O", 0.6655, 0.3484, 0.6441], ["O", 0.4933, 0.5004, 0.6456], ["O", 0.8373, 0.8284, 0.6911], ["Zr", 0.9366, 0.2279, 0.7451], ["O", 0.963, 0.6567, 0.6987], ["Zr", 0.0401, 0.5629, 0.7388], ["O", 0.8306, 0.6711, 0.6445], ["Zr", 0.8832, 0.6119, 0.8009], ["O", 0.8492, 0.1661, 0.6444], ["O", 0.9642, 0.8188, 0.9163], ["O", 0.9911, 0.9867, 0.6447], ["O", 0.6643, 0.8018, 0.9631], ["O", 0.3991, 0.8805, 0.6942], ["Al", 0.8399, 0.8376, 0.945], ["O", 0.2363, 0.8103, 0.9159], ["O", 0.7489, 0.7897, 0.7459], ["O", 0.9756, 0.4934, 0.6458], ["Zr", 0.2777, 0.9009, 0.7754], ["O", 0.5112, 0.9897, 0.643], ["Zr", 0.296, 0.4953, 0.6764], ["O", 0.5166, 0.8084, 0.914], ["O", 0.0592, 0.0291, 0.8534], ["O", 0.8906, 0.7963, 0.8061], ["O", 0.1581, 0.2996, 0.746], ["O", 0.8835, 0.1158, 0.8701], ["Zr", 0.1867, 0.6373, 0.8277], ["O", 0.0929, 0.2419, 0.9087], ["O", 0.0866, 0.5301, 0.9079], ["O", 0.5053, 0.3642, 0.9085], ["Zr", 0.6625, 0.3213, 0.9206], ["O", 0.1037, 0.687, 0.7915], ["O", 0.3546, 0.5309, 0.9168], ["Zr", 0.6849, 0.9074, 0.7669], ["O", 0.354, 0.6779, 0.6454], ["O", 0.1267, 0.2314, 0.8129], ["Al", 0.3507, 0.7461, 0.7207], ["O", 0.4913, 0.682, 0.6914], ["O", 0.9825, 0.9885, 0.9637], ["Zr", 0.0422, 0.0021, 0.8056], ["O", 0.9071, 0.0603, 0.7759], ["O", 0.3736, 0.8527, 0.8094], ["O", 0.3915, 0.139, 0.7109], ["O", 0.3008, 0.3251, 0.8708], ["O", 0.8486, 0.6849, 0.9636], ["O", 0.4733, 0.197, 0.8344], ["Zr", 0.5007, 0.267, 0.7913], ["O", 0.6923, 0.3506, 0.8706], ["O", 0.854, 0.1892, 0.9639], ["O", 0.4425, 0.4206, 0.8117]]}, "structure_after_r2scan": {"lattice_angstrom": [[9.228, 5.328, 0.0], [-9.228, 5.328, 0.0], [0.0, 0.0, 45.05]], "sites_fractional": [["Si", 0.9958, 0.4975, 0.6093], ["Si", 0.1712, 0.8332, 0.6067], ["Si", 0.9993, 0.9977, 0.6079], ["Si", 0.1651, 0.3349, 0.6084], ["Si", 0.3354, 0.6674, 0.6085], ["Si", 0.3346, 0.1652, 0.6084], ["Si", 0.496, 0.4965, 0.6081], ["Si", 0.665, 0.8325, 0.6074], ["Si", 0.502, 0.9988, 0.608], ["Si", 0.6656, 0.3335, 0.6077], ["Si", 0.832, 0.6646, 0.6073], ["Si", 0.8345, 0.167, 0.6085], ["C", 0.1662, 0.6632, 0.595], ["C", 0.3355, 0.0005, 0.5938], ["C", 0.1662, 0.1664, 0.5955], ["C", 0.3327, 0.4996, 0.5944], ["C", 0.5, 0.8318, 0.5935], ["C", 0.499, 0.333, 0.5941], ["C", 0.6647, 0.6647, 0.5948], ["C", 0.8329, 0.9987, 0.5944], ["C", 0.668, 0.1678, 0.5946], ["C", 0.8324, 0.4997, 0.5941], ["C", 0.0005, 0.8319, 0.5942], ["C", 0.9992, 0.3337, 0.5945], ["Si", 0.1665, 0.6653, 0.5527], ["Si", 0.334, 0.0003, 0.5523], ["Si", 0.1665, 0.1666, 0.5529], ["Si", 0.3332, 0.5, 0.5525], ["Si", 0.4998, 0.8328, 0.5521], ["Si", 0.4997, 0.3332, 0.5524], ["Si", 0.6659, 0.666, 0.5524], ["Si", 0.8331, 0.9998, 0.5524], ["Si", 0.667, 0.1669, 0.5526], ["Si", 0.8333, 0.4998, 0.5523], ["Si", 0.9999, 0.833, 0.5523], ["Si", 0.9997, 0.3336, 0.5526], ["C", 0.1667, 0.5, 0.5386], ["C", 0.3333, 0.8333, 0.5386], ["C", 0.1667, 1.0, 0.5386], ["C", 0.3333, 0.3333, 0.5386], ["C", 0.5, 0.6667, 0.5386], ["C", 0.5, 0.1667, 0.5386], ["C", 0.6667, 0.5, 0.5386], ["C", 0.8333, 0.8333, 0.5386], ["C", 0.6667, 1.0, 0.5386], ["C", 0.8333, 0.3333, 0.5386], ["C", 0.0, 0.6667, 0.5386], ["C", 0.0, 0.1667, 0.5386], ["Si", 0.1667, 0.5, 0.4965], ["Si", 0.3333, 0.8333, 0.4965], ["Si", 0.1667, 1.0, 0.4965], ["Si", 0.3333, 0.3333, 0.4965], ["Si", 0.5, 0.6667, 0.4965], ["Si", 0.5, 0.1667, 0.4965], ["Si", 0.6667, 0.5, 0.4965], ["Si", 0.8333, 0.8333, 0.4965], ["Si", 0.6667, 1.0, 0.4965], ["Si", 0.8333, 0.3333, 0.4965], ["Si", 0.0, 0.6667, 0.4965], ["Si", 0.0, 0.1667, 0.4965], ["C", 0.1667, 0.6667, 0.4825], ["C", 0.3333, 0.0, 0.4825], ["C", 0.1667, 0.1667, 0.4825], ["C", 0.3333, 0.5, 0.4825], ["C", 0.5, 0.8333, 0.4825], ["C", 0.5, 0.3333, 0.4825], ["C", 0.6667, 0.6667, 0.4825], ["C", 0.8333, 0.0, 0.4825], ["C", 0.6667, 0.1667, 0.4825], ["C", 0.8333, 0.5, 0.4825], ["C", 0.0, 0.8333, 0.4825], ["C", 0.0, 0.3333, 0.4825], ["Si", 0.1667, 0.6667, 0.4406], ["Si", 0.3333, 0.0, 0.4406], ["Si", 0.1667, 0.1667, 0.4406], ["Si", 0.3333, 0.5, 0.4406], ["Si", 0.5, 0.8333, 0.4406], ["Si", 0.5, 0.3333, 0.4406], ["Si", 0.6667, 0.6667, 0.4406], ["Si", 0.8333, 0.0, 0.4406], ["Si", 0.6667, 0.1667, 0.4406], ["Si", 0.8333, 0.5, 0.4406], ["Si", 0.0, 0.8333, 0.4406], ["Si", 0.0, 0.3333, 0.4406], ["C", 1.0, 0.5, 0.4268], ["C", 0.1667, 0.8333, 0.4268], ["C", 0.0, 0.0, 0.4268], ["C", 0.1667, 0.3333, 0.4268], ["C", 0.3333, 0.6667, 0.4268], ["C", 0.3333, 0.1667, 0.4268], ["C", 0.5, 0.5, 0.4268], ["C", 0.6667, 0.8333, 0.4268], ["C", 0.5, 1.0, 0.4268], ["C", 0.6667, 0.3333, 0.4268], ["C", 0.8333, 0.6667, 0.4268], ["C", 0.8333, 0.1667, 0.4268], ["Si", 1.0, 0.5, 0.3847], ["Si", 0.1667, 0.8333, 0.3847], ["Si", 0.0, 0.0, 0.3847], ["Si", 0.1667, 0.3333, 0.3847], ["Si", 0.3333, 0.6667, 0.3847], ["Si", 0.3333, 0.1667, 0.3847], ["Si", 0.5, 0.5, 0.3847], ["Si", 0.6667, 0.8333, 0.3847], ["Si", 0.5, 1.0, 0.3847], ["Si", 0.6667, 0.3333, 0.3847], ["Si", 0.8333, 0.6667, 0.3847], ["Si", 0.8333, 0.1667, 0.3847], ["C", 0.1667, 0.6667, 0.3707], ["C", 0.3333, 0.0, 0.3707], ["C", 0.1667, 0.1667, 0.3707], ["C", 0.3333, 0.5, 0.3707], ["C", 0.5, 0.8333, 0.3707], ["C", 0.5, 0.3333, 0.3707], ["C", 0.6667, 0.6667, 0.3707], ["C", 0.8333, 0.0, 0.3707], ["C", 0.6667, 0.1667, 0.3707], ["C", 0.8333, 0.5, 0.3707], ["C", 0.0, 0.8333, 0.3707], ["C", 0.0, 0.3333, 0.3707], ["H", 0.1667, 0.6667, 0.347], ["H", 0.3333, 0.0, 0.347], ["H", 0.1667, 0.1667, 0.347], ["H", 0.3333, 0.5, 0.347], ["H", 0.5, 0.8333, 0.347], ["H", 0.5, 0.3333, 0.347], ["H", 0.6667, 0.6667, 0.347], ["H", 0.8333, 0.0, 0.347], ["H", 0.6667, 0.1667, 0.347], ["H", 0.8333, 0.5, 0.347], ["H", 0.0, 0.8333, 0.347], ["H", 0.0, 0.3333, 0.347], ["Si", 0.0011, 0.5017, 0.0011], ["Si", 0.1655, 0.8364, 0.0019], ["Si", 0.9978, 0.999, 0.9996], ["Si", 0.1684, 0.3342, 0.0004], ["Si", 0.3336, 0.6684, 0.0002], ["Si", 0.3344, 0.1694, 0.9998], ["Si", 0.498, 0.5002, 0.999], ["Si", 0.6651, 0.8289, 0.0002], ["Si", 0.4981, 0.9998, 0.0008], ["Si", 0.6667, 0.3335, 0.0001], ["Si", 0.8346, 0.6677, 0.0005], ["Si", 0.8341, 0.168, 1.0], ["C", 0.1671, 0.6687, 0.0141], ["C", 0.3328, 0.0028, 0.0146], ["C", 0.1661, 0.1664, 0.0133], ["C", 0.3331, 0.5005, 0.0141], ["C", 0.5013, 0.8339, 0.014], ["C", 0.5003, 0.3353, 0.0133], ["C", 0.666, 0.664, 0.014], ["C", 0.831, 0.9992, 0.0134], ["C", 0.667, 0.1672, 0.0137], ["C", 0.8337, 0.5005, 0.0137], ["C", 0.9988, 0.8342, 0.0149], ["C", 0.0016, 0.3348, 0.014], ["Si", 0.1668, 0.6668, 0.056], ["Si", 0.333, 0.0008, 0.0561], ["Si", 0.1665, 0.1662, 0.0556], ["Si", 0.3333, 0.4999, 0.0558], ["Si", 0.5006, 0.8334, 0.0558], ["Si", 0.4999, 0.3338, 0.0555], ["Si", 0.6663, 0.6657, 0.0558], ["Si", 0.8323, 0.9995, 0.0556], ["Si", 0.6667, 0.1665, 0.0557], ["Si", 0.8333, 0.5002, 0.0559], ["Si", 0.9996, 0.8336, 0.0562], ["Si", 0.0005, 0.3337, 0.0559], ["C", 0.1667, 0.5, 0.0697], ["C", 0.3333, 0.8333, 0.0697], ["C", 0.1667, 1.0, 0.0697], ["C", 0.3333, 0.3333, 0.0697], ["C", 0.5, 0.6667, 0.0697], ["C", 0.5, 0.1667, 0.0697], ["C", 0.6667, 0.5, 0.0697], ["C", 0.8333, 0.8333, 0.0697], ["C", 0.6667, 1.0, 0.0697], ["C", 0.8333, 0.3333, 0.0697], ["C", 0.0, 0.6667, 0.0697], ["C", 0.0, 0.1667, 0.0697], ["Si", 0.1667, 0.5, 0.1118], ["Si", 0.3333, 0.8333, 0.1118], ["Si", 0.1667, 1.0, 0.1118], ["Si", 0.3333, 0.3333, 0.1118], ["Si", 0.5, 0.6667, 0.1118], ["Si", 0.5, 0.1667, 0.1118], ["Si", 0.6667, 0.5, 0.1118], ["Si", 0.8333, 0.8333, 0.1118], ["Si", 0.6667, 1.0, 0.1118], ["Si", 0.8333, 0.3333, 0.1118], ["Si", 0.0, 0.6667, 0.1118], ["Si", 0.0, 0.1667, 0.1118], ["C", 0.1667, 0.6667, 0.1258], ["C", 0.3333, 0.0, 0.1258], ["C", 0.1667, 0.1667, 0.1258], ["C", 0.3333, 0.5, 0.1258], ["C", 0.5, 0.8333, 0.1258], ["C", 0.5, 0.3333, 0.1258], ["C", 0.6667, 0.6667, 0.1258], ["C", 0.8333, 0.0, 0.1258], ["C", 0.6667, 0.1667, 0.1258], ["C", 0.8333, 0.5, 0.1258], ["C", 0.0, 0.8333, 0.1258], ["C", 0.0, 0.3333, 0.1258], ["Si", 0.1667, 0.6667, 0.1677], ["Si", 0.3333, 0.0, 0.1677], ["Si", 0.1667, 0.1667, 0.1677], ["Si", 0.3333, 0.5, 0.1677], ["Si", 0.5, 0.8333, 0.1677], ["Si", 0.5, 0.3333, 0.1677], ["Si", 0.6667, 0.6667, 0.1677], ["Si", 0.8333, 0.0, 0.1677], ["Si", 0.6667, 0.1667, 0.1677], ["Si", 0.8333, 0.5, 0.1677], ["Si", 0.0, 0.8333, 0.1677], ["Si", 0.0, 0.3333, 0.1677], ["C", 1.0, 0.5, 0.1815], ["C", 0.1667, 0.8333, 0.1815], ["C", 0.0, 0.0, 0.1815], ["C", 0.1667, 0.3333, 0.1815], ["C", 0.3333, 0.6667, 0.1815], ["C", 0.3333, 0.1667, 0.1815], ["C", 0.5, 0.5, 0.1815], ["C", 0.6667, 0.8333, 0.1815], ["C", 0.5, 1.0, 0.1815], ["C", 0.6667, 0.3333, 0.1815], ["C", 0.8333, 0.6667, 0.1815], ["C", 0.8333, 0.1667, 0.1815], ["Si", 1.0, 0.5, 0.2236], ["Si", 0.1667, 0.8333, 0.2236], ["Si", 0.0, 0.0, 0.2236], ["Si", 0.1667, 0.3333, 0.2236], ["Si", 0.3333, 0.6667, 0.2236], ["Si", 0.3333, 0.1667, 0.2236], ["Si", 0.5, 0.5, 0.2236], ["Si", 0.6667, 0.8333, 0.2236], ["Si", 0.5, 1.0, 0.2236], ["Si", 0.6667, 0.3333, 0.2236], ["Si", 0.8333, 0.6667, 0.2236], ["Si", 0.8333, 0.1667, 0.2236], ["C", 0.1667, 0.6667, 0.2376], ["C", 0.3333, 0.0, 0.2376], ["C", 0.1667, 0.1667, 0.2376], ["C", 0.3333, 0.5, 0.2376], ["C", 0.5, 0.8333, 0.2376], ["C", 0.5, 0.3333, 0.2376], ["C", 0.6667, 0.6667, 0.2376], ["C", 0.8333, 0.0, 0.2376], ["C", 0.6667, 0.1667, 0.2376], ["C", 0.8333, 0.5, 0.2376], ["C", 0.0, 0.8333, 0.2376], ["C", 0.0, 0.3333, 0.2376], ["H", 0.1667, 0.6667, 0.2613], ["H", 0.3333, 0.0, 0.2613], ["H", 0.1667, 0.1667, 0.2613], ["H", 0.3333, 0.5, 0.2613], ["H", 0.5, 0.8333, 0.2613], ["H", 0.5, 0.3333, 0.2613], ["H", 0.6667, 0.6667, 0.2613], ["H", 0.8333, 0.0, 0.2613], ["H", 0.6667, 0.1667, 0.2613], ["H", 0.8333, 0.5, 0.2613], ["H", 0.0, 0.8333, 0.2613], ["H", 0.0, 0.3333, 0.2613], ["O", 0.4849, 0.5054, 0.9622], ["Zr", 0.6901, 0.023, 0.8965], ["Zr", 0.8272, 0.4332, 0.6786], ["O", 0.228, 0.7766, 0.8606], ["Zr", 0.9286, 0.8021, 0.7333], ["O", 0.3288, 0.3311, 0.6951], ["O", 0.6684, 0.335, 0.9639], ["O", 0.7159, 0.0986, 0.7477], ["O", 0.9003, 0.6216, 0.754], ["O", 0.5561, 0.9658, 0.8618], ["O", 0.3608, 0.6376, 0.8552], ["O", 0.2278, 0.9924, 0.8102], ["O", 0.9535, 0.5741, 0.8397], ["O", 0.3378, 0.1752, 0.9628], ["O", 0.3475, 0.1696, 0.6444], ["Zr", 0.2562, 0.3652, 0.7845], ["O", 0.174, 0.8339, 0.6428], ["O", 0.9826, 0.1267, 0.7082], ["Zr", 0.5028, 0.3651, 0.8614], ["O", 0.6228, 0.8053, 0.8061], ["O", 0.3547, 0.2615, 0.7624], ["O", 0.0693, 0.424, 0.8507], ["O", 0.1021, 0.9521, 0.7038], ["Zr", 0.0271, 0.6759, 0.9339], ["Zr", 0.4977, 0.6265, 0.8267], ["O", 0.4588, 0.0752, 0.7656], ["O", 0.6625, 0.9755, 0.6917], ["Zr", 0.3139, 0.6794, 0.8965], ["Zr", 0.0037, 0.333, 0.9374], ["Zr", 0.9012, 0.4421, 0.875], ["O", 0.9201, 0.3741, 0.7122], ["O", 0.2144, 0.7612, 0.7388], ["Al", 0.5053, 0.8502, 0.666], ["O", 0.6587, 0.4851, 0.6919], ["O", 0.0137, 0.4066, 0.7679], ["Zr", 0.3395, 0.0012, 0.9366], ["O", 0.1625, 0.8413, 0.9654], ["Zr", 0.5436, 0.0534, 0.719], ["O", 0.8109, 0.9353, 0.9151], ["Zr", 0.3064, 0.3139, 0.9273], ["O", 0.3444, 0.6727, 0.9644], ["Zr", 0.0875, 0.2485, 0.8572], ["O", 0.302, 0.5587, 0.8], ["O", 0.2286, 0.0897, 0.9117], ["O", 0.4872, 0.8333, 0.7466], ["Zr", 0.3885, 0.9652, 0.844], ["O", 0.6486, 0.2345, 0.6942], ["Zr", 0.6532, 0.653, 0.6746], ["O", 0.6964, 0.4078, 0.7926], ["Zr", 0.0164, 0.0039, 0.8974], ["O", 0.8224, 0.2576, 0.9088], ["O", 0.6599, 0.8293, 0.6449], ["Zr", 0.2175, 0.1552, 0.7241], ["O", 0.5291, 0.0991, 0.9112], ["O", 0.1695, 0.3536, 0.6446], ["O", 0.8444, 0.5213, 0.9115], ["O", 0.6094, 0.5737, 0.8542], ["Al", 0.4818, 0.6635, 0.9444], ["O", 0.1005, 0.9545, 0.7602], ["O", 0.168, 0.3315, 0.9632], ["O", 0.4812, 0.9976, 0.9652], ["Zr", 0.4859, 0.2772, 0.6769], ["Zr", 0.0253, 0.8232, 0.6685], ["O", 0.2188, 0.5545, 0.7107], ["Zr", 0.8516, 0.0277, 0.6742], ["O", 0.0056, 0.5049, 0.964], ["O", 0.6637, 0.3435, 0.6441], ["O", 0.4906, 0.496, 0.6456], ["O", 0.8348, 0.8225, 0.6912], ["Zr", 0.9337, 0.2194, 0.7443], ["O", 0.9611, 0.6491, 0.6985], ["Zr", 0.04, 0.5549, 0.7376], ["O", 0.8289, 0.6678, 0.6445], ["Zr", 0.8766, 0.5993, 0.8003], ["O", 0.8465, 0.1637, 0.6446], ["O", 0.9618, 0.814, 0.9166], ["O", 0.9891, 0.9818, 0.6447], ["O", 0.6623, 0.7994, 0.9632], ["O", 0.3964, 0.8719, 0.6942], ["Al", 0.8381, 0.8348, 0.9454], ["O", 0.2355, 0.8056, 0.9159], ["O", 0.7418, 0.7743, 0.7464], ["O", 0.9747, 0.4902, 0.6456], ["Zr", 0.2673, 0.8903, 0.7755], ["O", 0.5094, 0.9865, 0.6431], ["Zr", 0.2952, 0.4877, 0.6756], ["O", 0.5136, 0.7996, 0.914], ["O", 0.0491, 0.0188, 0.8533], ["O", 0.8837, 0.7836, 0.8063], ["O", 0.1542, 0.2867, 0.7463], ["O", 0.8763, 0.1121, 0.8698], ["Zr", 0.1822, 0.6274, 0.8275], ["O", 0.0889, 0.2354, 0.9088], ["O", 0.0832, 0.5261, 0.9078], ["O", 0.5001, 0.3572, 0.9083], ["Zr", 0.6602, 0.3187, 0.9208], ["O", 0.0987, 0.6786, 0.7917], ["O", 0.3486, 0.5235, 0.9171], ["Zr", 0.682, 0.8972, 0.7671], ["O", 0.3538, 0.6742, 0.6452], ["O", 0.1194, 0.2216, 0.8128], ["Al", 0.3536, 0.735, 0.7201], ["O", 0.4887, 0.675, 0.6916], ["O", 0.9805, 0.9855, 0.9638], ["Zr", 0.0345, 0.9905, 0.8059], ["O", 0.9041, 0.0481, 0.7754], ["O", 0.3662, 0.843, 0.8096], ["O", 0.3903, 0.1315, 0.7108], ["O", 0.2958, 0.3175, 0.8697], ["O", 0.8468, 0.6819, 0.9638], ["O", 0.4694, 0.1858, 0.8344], ["Zr", 0.4961, 0.2535, 0.7911], ["O", 0.6884, 0.3453, 0.8708], ["O", 0.8521, 0.1858, 0.9638], ["O", 0.4403, 0.4108, 0.8111]]}, "definitions": "The barrier for holes is the channel's valence edge less the insulator's, and that for electrons is the insulator's conduction edge less the channel's. By our own rule, the glass's valence edge passes over one filled level for every 20 anions, which in oxides usually puts it 0.2 to 0.7 eV under the highest, and with nitrogen can put it further. Its conduction edge passes over up to as many empty levels that are spread over fewer than ten atoms.", "run_times": ["r²SCAN and HSE06 on the channel's crystal (8 atoms): 8 s on 16 vCPUs (Intel Xeon).", "melt, quench and vibrations of the glass with PET-MAD, 6 runs (103 atoms): 2,084 to 2,220 s each on 4 vCPUs (AMD EPYC).", "r²SCAN relaxation of the glass in the DFT code, 6 runs (103 atoms): 127 to 911 s each on 16 vCPUs (AMD EPYC, Intel Xeon).", "levels of the glass in the DFT code, once with HSE06 and twice with dielectric-dependent PBE0, 6 runs (103 atoms): 203 to 425 s each on 16 vCPUs (AMD EPYC, Intel Xeon).", "melt and quench of the insulator on the channel with PET-MAD, 10 runs (283 atoms): 1,356 to 1,946 s each on 16 vCPUs (AMD EPYC).", "r²SCAN relaxation of the stack in the DFT code, 10 runs (379 atoms): 182 to 670 s each on 16 vCPUs (AMD EPYC, Intel Xeon)."]}